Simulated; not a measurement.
{"material": "Au on AlGaSb₂(110)", "family": "semiconductors under one contact", "design": {"semiconductor": "AlGaSb2", "face": "(110)", "contact": "Au"}, "name": "Au on AlGaSb₂(110)", "semiconductor": "AlGaSb2", "semiconductor_face": "(110)", "contact": "Au", "contact_structure": "fcc", "contact_space_group": "Fm-3m", "spin": "none, so any magnetic order is left out", "terminating_element": null, "segregated_element": null, "method": "Periodic cells of alternating semiconductor and contact, each with two interfaces and its own orientation of the contact, which takes the strain. The learned potential PET-MAD chose each cell's endings and arrangement. Our DFT code then relaxed all but the semiconductor's middle in r²SCAN (PAW, 480 eV). A barrier joins r²SCAN's Fermi level to the bulk's HSE06 band edges through the electrostatic potential in that middle, with spin–orbit coupling in the valence edge. It and the interface energy are means of the cell's two interfaces. The interface energy is against the bulk semiconductor and the strained contact, whose strain energy is the learned potential's, at the chemical potentials given, which are in the middle of any range that is left free, and against the pure element for any added atoms. That with no reservoir has each cell at the potentials that favour it least, of those that the two crystals allow with the difference between the two mixed elements held as given. A relaxation has settled once its forces are under 0.12 eV/Å and the next step promises under 0.03 eV, or once they are under 0.35 eV/Å and two steps have gained under 0.03 eV.", "check_against_measurements": {"summary": "The calculated electron barriers were compared with 84 published values, for cleanly laid metals and a few silicides on 16 semiconductors, and their difference between two semiconductors under one contact was 0.42 eV off (root mean square), or 0.38 eV without two partly finished cases. Diamond, SiC, GaN and ZnO were then set aside, as their barriers had been 0.6 to 1.2 eV off in separate checks of changing the contact, and on the other eleven it was 0.30 eV off, against 0.58 eV for predicting none, with barriers that were 0.16 eV too low on average, and nearly 0.4 eV on ZnS, ZnTe and CdTe. The difference between two contacts on one III–V crystal was worse than predicting none, and so was that between two nitrides or other such compounds on Si or Ge. On Ge, counting a later comparison, six of the seven contacts that were calculated under 0.35 eV measure 0.49 to 0.60. The ordered alloys, InAs, GaSb, AlSb, AlP, BP, BAs, BeTe, CdSe, the polar faces of CdS, compound contacts on any of these but Si and Ge, hole barriers, interface energies and the effect of changing the face are unchecked.", "properties": {"electron barrier": {"bar": "missed, with an error in a change of 0.42 eV, against a bar of 0.40 and 1.50 for predicting no change, once two partly finished cases are counted", "least_change_taken_as_resolved": "0.45 eV"}}, "failed": {"a barrier's change between two contacts on one III–V crystal": "an error in a change of 0.22 eV, against a bar of 0.40 and 0.17 for predicting no change", "a barrier's change between two nitrides or other such compounds on Si or Ge": "an error in a change of 0.36 eV, against a bar of 0.40 and 0.26 for predicting no change"}}, "notes": ["every interface is clean and at 0 K; the search lets the outer 3 to 4 Å of each crystal mix, which for a reactive metal can take up most or all of the contact, as that may be only 11 Å thick", "the search is short and can miss the lowest arrangement, and the barriers have no image lowering or band bending", "the k-mesh is shifted to leave out the zone's centre, so states at a band's very edge aren't sampled; a negative barrier means that the Fermi level lies in the band, and its size is rough", "VASP supplied the band edges' small steps from the k-mesh to the true extrema, and the spin–orbit shift", "the two mixed elements' chemical potentials differ as the energies of formation of AlSb and GaSb do, or as nearly as the contact allows", "AlGaSb₂ is an ordered crystal, which stands for the alloy with equal parts", "a parent compound's calculated gap is 0.2 to 0.4 eV too narrow, so this crystal's is probably narrower than the real alloy's"], "caution": "Some of these results are doubtful; see the notes after them.", "electron_barrier_eV": 0.56, "hole_barrier_eV": 0.28, "hse06_band_gap_eV": 0.85, "interface_energy_J_per_m2": 0.08, "interface_energy_with_no_reservoir_J_per_m2": 0.23, "values_are": "means over the cells", "cells_without_a_result": 0, "barrier_standard_error_eV": 0.07, "barrier_standard_error_is": "from the 0.14 eV by which such a contact's cells usually scatter", "chemical_potentials_against_the_elements_eV": {"Al": -0.3, "Ga": -0.23, "Sb": -0.23, "Au": 0.0}, "cells": [{"contact_face": "(110)", "contact_strains_percent": [5.7, 5.5], "area_angstrom2": 53.6, "formula": "Al17Au36Ga13Sb22", "electron_barrier_eV": 0.6, "hole_barrier_eV": 0.25, "interface_energy_J_per_m2": -0.2, "depth_of_the_deepest_atom_whose_bonding_differs_from_the_bulks_angstrom": 4.4, "k_mesh": [4, 4, 1], "largest_force_eV_per_angstrom": 0.063, "relaxation_settled": true, "thickest_mixed_layer_angstrom": 6.5, "contact_atoms": 36, "contact_atoms_over_3.6_angstrom_from_the_semiconductors": 0, "structure_from_the_learned_potential": {"lattice_angstrom": [[4.358, 6.152, 0.0], [-4.358, 6.152, 0.0], [-0.541, 0.232, 38.07]], "species": ["Al", "Ga", "Au", "Ga", "Al", "Au", "Au", "Au", "Au", "Au", "Au", "Au", "Ga", "Al", "Au", "Au", "Au", "Au", "Sb", "Sb", "Al", "Al", "Sb", "Sb", "Sb", "Sb", "Ga", "Ga", "Sb", "Al", "Sb", "Al", "Ga", "Sb", "Ga", "Sb", "Sb", "Al", "Sb", "Al", "Ga", "Sb", "Ga", "Sb", "Sb", "Al", "Sb", "Al", "Ga", "Sb", "Ga", "Sb", "Sb", "Sb", "Al", "Al", "Sb", "Au", "Ga", "Au", "Au", "Sb", "Ga", "Al", "Au", "Au", "Au", "Au", "Au", "Au", "Au", "Al", "Au", "Au", "Al", "Al", "Au", "Au", "Au", "Au", "Au", "Au", "Au", "Au", "Au", "Au", "Au", "Au"], "cartesian_positions_angstrom": [[-1.13, 3.768, -17.717], [-1.366, 9.136, -17.796], [-1.243, 6.488, -17.379], [1.312, 6.579, -16.673], [-3.661, 6.0, -16.453], [0.986, 9.483, -16.325], [-1.002, 1.885, -15.93], [2.86, 4.663, -15.882], [-2.573, 8.127, -15.287], [-0.975, 4.728, -15.171], [0.016, 7.333, -14.543], [-0.186, 0.088, -13.904], [0.366, 9.839, -13.771], [0.06, 2.911, -13.577], [1.438, 5.104, -13.451], [-1.761, 8.784, -12.56], [-1.879, 4.396, -12.448], [2.828, 7.789, -11.904], [0.268, 6.867, -11.678], [-3.488, 6.492, -11.391], [2.058, 3.014, -10.127], [2.132, 9.202, -9.958], [-0.047, 4.656, -9.72], [-0.095, 10.638, -9.589], [-2.189, 7.757, -7.737], [2.213, 7.724, -7.672], [0.004, 6.221, -7.574], [-4.348, 6.18, -7.562], [0.0, 10.772, -5.448], [2.179, 3.076, -5.448], [0.0, 4.62, -5.448], [-2.179, 3.076, -5.448], [4.358, 6.152, -3.269], [-2.179, 7.684, -3.269], [0.0, 6.152, -3.269], [2.179, 7.684, -3.269], [0.0, 10.772, -1.09], [2.179, 3.076, -1.09], [0.0, 4.62, -1.09], [-2.179, 3.076, -1.09], [4.358, 6.152, 1.09], [-2.179, 7.684, 1.09], [0.0, 6.152, 1.09], [2.179, 7.684, 1.09], [0.0, 10.772, 3.269], [2.179, 3.076, 3.269], [0.0, 4.62, 3.269], [-2.179, 3.076, 3.269], [4.358, 6.152, 5.448], [-2.179, 7.684, 5.448], [0.0, 6.152, 5.448], [2.179, 7.684, 5.448], [0.128, 10.756, 7.565], [0.019, 4.479, 7.524], [-2.061, 9.156, 7.729], [2.369, 8.868, 7.942], [3.822, 6.789, 9.349], [0.318, 8.55, 9.44], [-0.482, 6.155, 9.48], [-2.443, 7.844, 9.875], [-1.833, 3.434, 10.742], [2.434, 4.465, 10.932], [-2.679, 5.903, 11.687], [1.026, 7.824, 11.903], [-0.044, 5.423, 11.861], [0.383, 2.626, 12.244], [0.235, 10.196, 12.644], [-1.335, 7.87, 12.973], [2.347, 6.025, 13.236], [2.379, 8.692, 14.002], [-3.721, 6.676, 14.111], [0.511, 3.31, 14.76], [-1.299, 5.153, 14.444], [-1.311, 10.015, 15.014], [-1.485, 7.473, 15.59], [2.948, 6.726, 15.748], [0.788, 5.414, 16.308], [0.82, 8.365, 16.337], [-3.48, 5.045, 16.433], [0.65, 1.832, 16.903], [-1.395, 6.378, 17.881], [-1.699, 9.95, 17.797], [2.568, 6.704, 18.279], [-1.482, 3.493, 17.853], [0.125, 1.983, 19.755], [0.598, 4.987, 19.527], [0.283, 8.288, 19.157], [-3.838, 5.112, 19.254]]}, "structure_relaxed_in_r2scan": {"lattice_angstrom": [[4.358, 6.152, 0.0], [-4.358, 6.152, 0.0], [-0.11, 0.21, 38.097]], "species": ["Al", "Ga", "Au", "Ga", "Al", "Au", "Au", "Au", "Au", "Au", "Au", "Au", "Ga", "Al", "Au", "Au", "Au", "Au", "Sb", "Sb", "Al", "Al", "Sb", "Sb", "Sb", "Sb", "Ga", "Ga", "Sb", "Al", "Sb", "Al", "Ga", "Sb", "Ga", "Sb", "Sb", "Al", "Sb", "Al", "Ga", "Sb", "Ga", "Sb", "Sb", "Al", "Sb", "Al", "Ga", "Sb", "Ga", "Sb", "Sb", "Sb", "Al", "Al", "Sb", "Au", "Ga", "Au", "Au", "Sb", "Ga", "Al", "Au", "Au", "Au", "Au", "Au", "Au", "Au", "Al", "Au", "Au", "Al", "Al", "Au", "Au", "Au", "Au", "Au", "Au", "Au", "Au", "Au", "Au", "Au", "Au"], "cartesian_positions_angstrom": [[-1.918, 3.79, -18.436], [-2.033, 8.893, -17.754], [-1.702, 6.333, -17.437], [0.862, 6.855, -16.8], [-4.229, 6.499, -16.693], [0.814, 10.219, -16.359], [-1.514, 2.219, -16.053], [2.438, 4.726, -16.116], [-2.4, 7.686, -15.072], [-0.379, 4.701, -15.379], [0.363, 7.184, -14.253], [-0.573, 0.285, -14.195], [-0.687, 9.594, -14.133], [0.119, 2.867, -13.682], [1.651, 4.876, -13.104], [-2.075, 8.301, -12.248], [-2.473, 3.669, -13.692], [2.974, 7.863, -11.916], [0.42, 6.867, -11.443], [-3.328, 5.781, -12.098], [2.222, 3.107, -9.975], [2.254, 9.068, -9.887], [0.02, 4.614, -9.664], [0.122, 10.678, -9.681], [-2.091, 7.756, -7.698], [2.282, 7.671, -7.611], [0.062, 6.191, -7.558], [-4.235, 6.184, -7.593], [0.0, 10.772, -5.448], [2.179, 3.076, -5.448], [0.0, 4.62, -5.448], [-2.179, 3.076, -5.448], [4.358, 6.152, -3.269], [-2.179, 7.684, -3.269], [0.0, 6.152, -3.269], [2.179, 7.684, -3.269], [0.0, 10.772, -1.09], [2.179, 3.076, -1.09], [0.0, 4.62, -1.09], [-2.179, 3.076, -1.09], [4.358, 6.152, 1.09], [-2.179, 7.684, 1.09], [0.0, 6.152, 1.09], [2.179, 7.684, 1.09], [0.0, 10.772, 3.269], [2.179, 3.076, 3.269], [0.0, 4.62, 3.269], [-2.179, 3.076, 3.269], [4.358, 6.152, 5.448], [-2.179, 7.684, 5.448], [0.0, 6.152, 5.448], [2.179, 7.684, 5.448], [0.102, 10.709, 7.569], [-0.002, 4.502, 7.512], [-2.116, 9.168, 7.705], [2.347, 8.886, 7.925], [3.81, 6.791, 9.31], [0.405, 8.404, 9.565], [-0.558, 6.041, 9.544], [-2.442, 7.803, 9.797], [-1.785, 3.564, 10.718], [2.618, 4.302, 11.173], [-2.587, 5.959, 11.74], [1.252, 7.782, 11.979], [0.042, 5.449, 11.954], [0.474, 2.673, 12.237], [0.496, 10.204, 12.862], [-1.182, 7.928, 12.903], [2.408, 5.874, 13.452], [2.602, 8.552, 14.056], [-3.581, 6.758, 14.104], [0.648, 3.251, 14.822], [-1.309, 5.053, 14.426], [-1.193, 9.866, 15.163], [-1.133, 7.327, 15.542], [3.233, 6.797, 16.019], [0.957, 5.584, 15.984], [1.033, 8.464, 16.389], [-3.436, 5.1, 16.436], [1.079, 1.721, 16.952], [-1.076, 6.383, 17.952], [-1.891, 10.045, 17.892], [2.093, 6.656, 18.385], [-0.973, 3.653, 17.142], [-0.281, 2.111, 19.434], [0.444, 4.839, 19.824], [0.237, 8.611, 19.202], [-4.143, 5.423, 19.102]]}}, {"contact_face": "(100)", "contact_strains_percent": [5.5, -0.4], "area_angstrom2": 53.6, "formula": "Al15Au42Ga13Sb23", "electron_barrier_eV": 0.59, "hole_barrier_eV": 0.26, "interface_energy_J_per_m2": 0.13, "k_mesh": [4, 4, 1], "largest_force_eV_per_angstrom": 0.062, "relaxation_settled": true, "thickest_mixed_layer_angstrom": 5.8, "contact_atoms": 42, "contact_atoms_over_3.6_angstrom_from_the_semiconductors": 12, "structure_from_the_learned_potential": {"lattice_angstrom": [[0.0, 6.152, 0.0], [-8.716, 0.0, 0.0], [0.9, -1.51, 40.796]], "species": ["Al", "Al", "Al", "Au", "Au", "Au", "Au", "Au", "Au", "Au", "Ga", "Au", "Au", "Ga", "Sb", "Sb", "Au", "Au", "Sb", "Al", "Al", "Sb", "Sb", "Ga", "Sb", "Ga", "Sb", "Al", "Sb", "Al", "Ga", "Sb", "Ga", "Sb", "Sb", "Al", "Sb", "Al", "Ga", "Sb", "Ga", "Sb", "Sb", "Al", "Sb", "Al", "Ga", "Sb", "Ga", "Sb", "Al", "Sb", "Sb", "Al", "Ga", "Sb", "Ga", "Sb", "Au", "Sb", "Ga", "Au", "Au", "Au", "Au", "Au", "Au", "Al", "Al", "Au", "Au", "Au", "Au", "Au", "Au", "Au", "Au", "Au", "Au", "Au", "Au", "Au", "Au", "Au", "Au", "Au", "Au", "Au", "Au", "Au", "Au", "Au", "Au"], "cartesian_positions_angstrom": [[-2.808, 3.869, -17.269], [-5.752, 0.547, -17.122], [-8.453, 3.53, -17.091], [-3.193, 0.247, -16.763], [-0.501, 5.68, -15.934], [-4.579, 2.711, -15.882], [-1.538, 2.237, -15.702], [-6.605, 4.774, -15.59], [-7.323, 1.776, -15.496], [-2.575, 6.068, -14.066], [-4.612, 4.403, -13.937], [-0.077, 3.753, -13.788], [-5.217, 0.704, -13.704], [-2.373, 2.633, -13.274], [-7.215, 1.966, -12.424], [-0.378, 5.847, -12.108], [-4.577, 2.945, -11.846], [-2.716, 0.912, -11.353], [-4.117, 5.015, -9.949], [-6.339, 3.198, -9.932], [-2.377, 2.931, -9.857], [-0.018, 4.396, -9.691], [-6.518, 1.596, -7.72], [0.003, 6.157, -7.656], [-2.192, 1.527, -7.598], [-4.38, 0.023, -7.562], [-4.358, 4.62, -5.448], [-6.537, 3.076, -5.448], [0.0, 4.62, -5.448], [-2.179, 3.076, -5.448], [-4.358, 0.0, -3.269], [-6.537, 1.532, -3.269], [0.0, 0.0, -3.269], [-2.179, 1.532, -3.269], [-4.358, 4.62, -1.09], [-6.537, 3.076, -1.09], [0.0, 4.62, -1.09], [-2.179, 3.076, -1.09], [-4.358, 0.0, 1.09], [-6.537, 1.532, 1.09], [0.0, 0.0, 1.09], [-2.179, 1.532, 1.09], [-4.358, 4.62, 3.269], [-6.537, 3.076, 3.269], [0.0, 4.62, 3.269], [-2.179, 3.076, 3.269], [-4.358, 0.0, 5.448], [-6.537, 1.532, 5.448], [0.0, 0.0, 5.448], [-2.179, 1.532, 5.448], [-2.155, 3.133, 7.585], [-8.679, 4.621, 7.603], [-4.391, 4.575, 7.613], [-6.567, 3.018, 7.69], [-4.426, 0.101, 9.656], [-2.162, 1.531, 9.714], [-0.045, 6.048, 9.865], [-6.616, 1.597, 10.017], [-0.39, 3.931, 11.157], [-4.665, 5.066, 12.086], [-1.94, 2.027, 12.319], [-5.363, 2.438, 12.402], [-8.067, 1.907, 12.897], [-7.228, 4.958, 12.953], [-1.132, 5.834, 13.161], [-3.109, 3.675, 13.875], [-3.606, 0.686, 13.908], [-6.186, 0.669, 14.318], [-0.466, 3.653, 14.418], [-7.676, 5.233, 15.865], [-7.713, 2.127, 15.875], [-4.846, 2.279, 15.928], [-1.931, 2.116, 15.953], [-4.801, 5.198, 15.955], [-1.899, 5.32, 15.957], [-6.27, 3.7, 17.959], [-3.354, 3.724, 18.0], [-0.451, 3.711, 17.949], [-6.27, 0.636, 17.951], [-3.35, 0.636, 17.993], [-0.449, 0.637, 17.952], [-4.836, 2.132, 19.958], [-1.885, 2.175, 19.98], [-7.723, 2.164, 19.982], [-4.835, 5.255, 19.959], [-1.885, 5.265, 20.002], [-7.726, 5.252, 19.961], [-3.371, 0.651, 22.029], [-0.444, 0.624, 22.124], [-6.263, 0.542, 22.051], [-3.488, 3.628, 21.9], [-0.377, 3.796, 22.028], [-6.285, 3.651, 22.108]]}, "structure_relaxed_in_r2scan": {"lattice_angstrom": [[0.0, 6.152, 0.0], [-8.716, 0.0, 0.0], [0.799, -1.563, 40.728]], "species": ["Al", "Al", "Al", "Au", "Au", "Au", "Au", "Au", "Au", "Au", "Ga", "Au", "Au", "Ga", "Sb", "Sb", "Au", "Au", "Sb", "Al", "Al", "Sb", "Sb", "Ga", "Sb", "Ga", "Sb", "Al", "Sb", "Al", "Ga", "Sb", "Ga", "Sb", "Sb", "Al", "Sb", "Al", "Ga", "Sb", "Ga", "Sb", "Sb", "Al", "Sb", "Al", "Ga", "Sb", "Ga", "Sb", "Al", "Sb", "Sb", "Al", "Ga", "Sb", "Ga", "Sb", "Au", "Sb", "Ga", "Au", "Au", "Au", "Au", "Au", "Au", "Al", "Al", "Au", "Au", "Au", "Au", "Au", "Au", "Au", "Au", "Au", "Au", "Au", "Au", "Au", "Au", "Au", "Au", "Au", "Au", "Au", "Au", "Au", "Au", "Au", "Au"], "cartesian_positions_angstrom": [[-2.598, 4.01, -17.171], [-5.731, 0.613, -17.164], [-8.21, 3.536, -17.065], [-3.197, 0.419, -16.829], [-0.672, 5.518, -15.985], [-4.504, 2.872, -15.967], [-1.322, 2.185, -15.752], [-6.656, 4.972, -15.488], [-7.112, 1.863, -15.408], [-2.594, 6.304, -14.129], [-4.463, 4.461, -13.996], [-0.079, 3.785, -13.794], [-5.255, 0.648, -13.505], [-2.372, 2.693, -13.26], [-7.302, 1.96, -12.373], [-0.461, 5.828, -12.091], [-4.626, 2.964, -11.89], [-2.81, 0.908, -11.344], [-4.12, 4.944, -9.931], [-6.381, 3.179, -9.942], [-2.394, 2.89, -9.847], [-0.058, 4.392, -9.678], [-6.544, 1.586, -7.725], [-0.014, 6.149, -7.648], [-2.209, 1.497, -7.584], [-4.41, 0.013, -7.567], [-4.358, 4.62, -5.448], [-6.537, 3.076, -5.448], [0.0, 4.62, -5.448], [-2.179, 3.076, -5.448], [-4.358, 0.0, -3.269], [-6.537, 1.532, -3.269], [0.0, 0.0, -3.269], [-2.179, 1.532, -3.269], [-4.358, 4.62, -1.09], [-6.537, 3.076, -1.09], [0.0, 4.62, -1.09], [-2.179, 3.076, -1.09], [-4.358, 0.0, 1.09], [-6.537, 1.532, 1.09], [0.0, 0.0, 1.09], [-2.179, 1.532, 1.09], [-4.358, 4.62, 3.269], [-6.537, 3.076, 3.269], [0.0, 4.62, 3.269], [-2.179, 3.076, 3.269], [-4.358, 0.0, 5.448], [-6.537, 1.532, 5.448], [0.0, 0.0, 5.448], [-2.179, 1.532, 5.448], [-2.166, 3.097, 7.626], [-8.698, 4.61, 7.612], [-4.405, 4.56, 7.609], [-6.589, 3.007, 7.703], [-4.436, 0.07, 9.668], [-2.146, 1.409, 9.71], [-0.038, 5.856, 9.983], [-6.684, 1.51, 9.996], [-0.964, 4.175, 11.647], [-4.829, 4.89, 11.95], [-2.187, 1.968, 12.287], [-4.941, 2.236, 12.217], [-7.679, 2.265, 12.674], [-7.334, 5.194, 12.74], [-0.802, 6.539, 13.743], [-3.101, 3.803, 13.849], [-3.609, 0.444, 13.878], [-6.136, 0.713, 14.196], [-0.501, 3.746, 14.22], [-7.715, 5.308, 15.736], [-7.672, 2.262, 15.695], [-4.816, 2.223, 15.877], [-1.912, 2.164, 15.866], [-4.878, 5.119, 15.896], [-1.941, 5.24, 16.0], [-6.309, 3.708, 17.873], [-3.363, 3.689, 17.947], [-0.445, 3.705, 17.871], [-6.286, 0.644, 17.818], [-3.361, 0.638, 17.905], [-0.445, 0.675, 17.831], [-4.84, 2.126, 19.854], [-1.876, 2.167, 19.9], [-7.724, 2.171, 19.879], [-4.811, 5.248, 19.861], [-1.892, 5.302, 19.916], [-7.735, 5.293, 19.833], [-3.348, 0.698, 21.948], [-0.417, 0.728, 22.016], [-6.243, 0.564, 21.878], [-3.453, 3.594, 21.821], [-0.383, 3.869, 21.891], [-6.281, 3.685, 21.97]]}}, {"contact_face": "(111)", "contact_strains_percent": [2.8, -3.5], "area_angstrom2": 80.4, "formula": "Al24Au67Ga18Sb38", "electron_barrier_eV": 0.51, "hole_barrier_eV": 0.34, "interface_energy_J_per_m2": 0.18, "rough_electron_barriers_at_the_semiconductors_upper_and_lower_faces_from_the_field_in_its_middle_eV": [0.56, 0.46], "k_mesh": [4, 4, 1], "largest_force_eV_per_angstrom": 0.067, "relaxation_settled": true, "thickest_mixed_layer_angstrom": 3.4, "contact_atoms": 67, "contact_atoms_over_3.6_angstrom_from_the_semiconductors": 24, "structure_from_the_learned_potential": {"lattice_angstrom": [[4.358, 6.152, 0.0], [-8.716, 6.152, 0.0], [1.617, 2.227, 42.954]], "species": ["Au", "Au", "Au", "Au", "Au", "Au", "Au", "Au", "Au", "Au", "Au", "Al", "Al", "Al", "Al", "Au", "Au", "Au", "Au", "Au", "Au", "Au", "Sb", "Au", "Au", "Al", "Au", "Sb", "Au", "Sb", "Ga", "Sb", "Ga", "Ga", "Sb", "Al", "Sb", "Sb", "Al", "Sb", "Al", "Sb", "Sb", "Ga", "Ga", "Ga", "Sb", "Sb", "Al", "Sb", "Al", "Sb", "Al", "Ga", "Sb", "Ga", "Sb", "Ga", "Sb", "Sb", "Al", "Sb", "Al", "Sb", "Al", "Ga", "Sb", "Ga", "Sb", "Ga", "Sb", "Sb", "Al", "Sb", "Al", "Sb", "Al", "Ga", "Sb", "Ga", "Sb", "Ga", "Sb", "Sb", "Sb", "Al", "Sb", "Al", "Al", "Ga", "Ga", "Ga", "Sb", "Sb", "Sb", "Sb", "Sb", "Au", "Sb", "Au", "Au", "Au", "Au", "Au", "Au", "Al", "Au", "Au", "Au", "Au", "Au", "Al", "Al", "Al", "Au", "Au", "Au", "Au", "Au", "Au", "Au", "Au", "Au", "Au", "Au", "Au", "Au", "Au", "Au", "Au", "Au", "Au", "Au", "Au", "Au", "Au", "Au", "Au", "Au", "Au", "Au", "Au", "Au", "Au", "Au", "Au", "Au"], "cartesian_positions_angstrom": [[3.726, 4.666, -18.795], [0.989, 4.147, -18.684], [-0.978, 6.36, -18.562], [-1.807, 3.57, -18.526], [-3.001, 8.654, -18.516], [-5.736, 8.019, -18.54], [1.754, 6.956, -18.6], [-3.764, 5.854, -18.506], [-0.257, 9.204, -18.462], [-6.487, 5.25, -18.584], [0.198, 1.348, -18.665], [-3.843, 11.713, -16.726], [-0.065, 3.54, -16.481], [-1.569, 7.693, -16.438], [-3.23, 2.72, -16.404], [2.621, 4.37, -16.191], [-2.233, 5.162, -16.098], [-4.174, 7.805, -16.026], [-1.256, 1.156, -16.043], [-7.025, 7.724, -15.972], [-2.094, 10.185, -15.866], [0.452, 6.184, -15.633], [-4.47, 5.452, -14.634], [-0.255, 8.63, -14.264], [-0.69, 4.09, -13.974], [0.095, 1.652, -13.905], [2.137, 3.347, -13.677], [-3.79, 9.606, -13.798], [2.438, 6.153, -13.354], [-2.434, 2.551, -12.502], [0.098, 5.83, -12.287], [-2.032, 7.742, -12.105], [-4.236, 6.208, -12.026], [-4.118, 11.783, -12.13], [-6.552, 7.578, -11.793], [-2.142, 9.187, -9.845], [-4.372, 4.664, -9.831], [0.01, 4.701, -9.797], [-2.171, 3.175, -9.861], [-4.374, 10.665, -9.751], [2.092, 3.069, -9.699], [2.185, 7.72, -7.698], [-2.16, 7.699, -7.632], [-4.344, 6.168, -7.622], [0.013, 6.177, -7.602], [4.342, 6.152, -7.626], [-6.546, 7.657, -7.577], [-4.358, 4.62, -5.448], [-2.179, 9.228, -5.448], [-4.358, 10.772, -5.448], [2.179, 3.076, -5.448], [0.0, 4.62, -5.448], [-2.179, 3.076, -5.448], [-4.358, 6.152, -3.269], [-2.179, 7.684, -3.269], [4.358, 6.152, -3.269], [-6.537, 7.684, -3.269], [0.0, 6.152, -3.269], [2.179, 7.684, -3.269], [-4.358, 4.62, -1.09], [-2.179, 9.228, -1.09], [-4.358, 10.772, -1.09], [2.179, 3.076, -1.09], [0.0, 4.62, -1.09], [-2.179, 3.076, -1.09], [-4.358, 6.152, 1.09], [-2.179, 7.684, 1.09], [4.358, 6.152, 1.09], [-6.537, 7.684, 1.09], [0.0, 6.152, 1.09], [2.179, 7.684, 1.09], [-4.358, 4.62, 3.269], [-2.179, 9.228, 3.269], [-4.358, 10.772, 3.269], [2.179, 3.076, 3.269], [0.0, 4.62, 3.269], [-2.179, 3.076, 3.269], [-4.358, 6.152, 5.448], [-2.179, 7.684, 5.448], [4.358, 6.152, 5.448], [-6.537, 7.684, 5.448], [0.0, 6.152, 5.448], [2.179, 7.684, 5.448], [-4.382, 4.598, 7.597], [0.006, 4.602, 7.596], [-2.185, 3.106, 7.593], [-4.349, 10.721, 7.602], [-6.543, 9.2, 7.665], [-2.179, 9.167, 7.685], [-4.36, 6.243, 9.67], [-0.023, 6.221, 9.687], [-8.69, 6.152, 9.73], [2.205, 7.697, 9.778], [-6.552, 7.714, 9.91], [-2.188, 7.734, 9.966], [-4.39, 4.618, 11.807], [0.145, 4.656, 11.902], [-2.174, 3.11, 11.917], [-4.435, 10.782, 11.981], [-6.543, 8.957, 12.296], [-2.176, 9.182, 12.273], [2.223, 6.605, 12.785], [-4.743, 6.767, 13.454], [-0.276, 2.782, 14.119], [-0.243, 5.971, 14.234], [-6.199, 4.808, 14.253], [-2.783, 4.375, 14.292], [-8.287, 6.182, 14.174], [2.358, 4.461, 14.6], [-3.79, 9.064, 14.635], [-0.731, 8.69, 14.737], [-6.561, 8.038, 14.863], [1.794, 7.861, 14.952], [-2.574, 6.823, 15.02], [2.557, 6.236, 16.834], [-5.764, 4.628, 16.815], [-4.936, 7.375, 16.843], [-1.016, 2.906, 16.884], [-2.982, 5.151, 16.995], [-0.215, 5.704, 17.042], [-7.733, 6.802, 16.898], [-4.2, 10.217, 17.107], [1.735, 3.438, 17.068], [0.583, 8.508, 17.195], [-2.204, 8.01, 17.266], [0.989, 6.86, 19.515], [0.171, 4.061, 19.431], [-0.614, 1.273, 19.363], [-1.002, 9.156, 19.573], [-1.794, 6.301, 19.544], [-2.582, 3.529, 19.497], [-7.328, 5.196, 19.425], [-3.792, 8.55, 19.556], [-4.568, 5.764, 19.4], [2.948, 4.649, 19.458], [-6.543, 7.966, 19.404], [-0.586, 7.459, 21.97], [-1.39, 4.675, 21.936], [-2.175, 1.889, 21.902], [-2.572, 9.712, 21.98], [-3.351, 6.899, 21.968], [-4.157, 4.127, 21.967], [-4.56, 11.931, 21.822], [-5.345, 9.132, 21.91], [-6.115, 6.328, 21.838], [1.374, 5.22, 21.886], [0.587, 2.435, 21.821]]}, "structure_relaxed_in_r2scan": {"lattice_angstrom": [[4.358, 6.152, 0.0], [-8.716, 6.152, 0.0], [1.666, 2.256, 42.887]], "species": ["Au", "Au", "Au", "Au", "Au", "Au", "Au", "Au", "Au", "Au", "Au", "Al", "Al", "Al", "Al", "Au", "Au", "Au", "Au", "Au", "Au", "Au", "Sb", "Au", "Au", "Al", "Au", "Sb", "Au", "Sb", "Ga", "Sb", "Ga", "Ga", "Sb", "Al", "Sb", "Sb", "Al", "Sb", "Al", "Sb", "Sb", "Ga", "Ga", "Ga", "Sb", "Sb", "Al", "Sb", "Al", "Sb", "Al", "Ga", "Sb", "Ga", "Sb", "Ga", "Sb", "Sb", "Al", "Sb", "Al", "Sb", "Al", "Ga", "Sb", "Ga", "Sb", "Ga", "Sb", "Sb", "Al", "Sb", "Al", "Sb", "Al", "Ga", "Sb", "Ga", "Sb", "Ga", "Sb", "Sb", "Sb", "Al", "Sb", "Al", "Al", "Ga", "Ga", "Ga", "Sb", "Sb", "Sb", "Sb", "Sb", "Au", "Sb", "Au", "Au", "Au", "Au", "Au", "Au", "Al", "Au", "Au", "Au", "Au", "Au", "Al", "Al", "Al", "Au", "Au", "Au", "Au", "Au", "Au", "Au", "Au", "Au", "Au", "Au", "Au", "Au", "Au", "Au", "Au", "Au", "Au", "Au", "Au", "Au", "Au", "Au", "Au", "Au", "Au", "Au", "Au", "Au", "Au", "Au", "Au", "Au"], "cartesian_positions_angstrom": [[3.745, 4.637, -18.806], [0.983, 4.146, -18.69], [-0.989, 6.36, -18.605], [-1.794, 3.539, -18.549], [-2.992, 8.621, -18.554], [-5.738, 8.006, -18.544], [1.738, 6.937, -18.605], [-3.755, 5.81, -18.53], [-0.246, 9.219, -18.422], [-6.502, 5.25, -18.594], [0.184, 1.328, -18.661], [-3.846, 11.689, -16.699], [-0.077, 3.531, -16.467], [-1.548, 7.693, -16.471], [-3.187, 2.749, -16.36], [2.59, 4.351, -16.222], [-2.21, 5.142, -16.096], [-4.154, 7.887, -16.047], [-1.27, 1.103, -16.032], [-7.033, 7.736, -16.002], [-2.097, 10.152, -15.854], [0.442, 6.202, -15.661], [-4.526, 5.558, -14.712], [-0.262, 8.63, -14.272], [-0.649, 4.117, -13.947], [0.122, 1.65, -13.93], [2.148, 3.363, -13.668], [-3.797, 9.624, -13.746], [2.426, 6.162, -13.32], [-2.448, 2.576, -12.522], [0.108, 5.849, -12.195], [-2.036, 7.728, -12.102], [-4.256, 6.186, -12.08], [-4.087, 11.788, -12.138], [-6.558, 7.585, -11.785], [-2.142, 9.184, -9.843], [-4.378, 4.673, -9.845], [0.008, 4.674, -9.759], [-2.186, 3.162, -9.855], [-4.366, 10.684, -9.75], [2.111, 3.07, -9.689], [2.186, 7.707, -7.686], [-2.164, 7.693, -7.631], [-4.346, 6.159, -7.629], [0.01, 6.182, -7.589], [4.348, 6.144, -7.625], [-6.542, 7.648, -7.569], [-4.358, 4.62, -5.448], [-2.179, 9.228, -5.448], [-4.358, 10.772, -5.448], [2.179, 3.076, -5.448], [0.0, 4.62, -5.448], [-2.179, 3.076, -5.448], [-4.358, 6.152, -3.269], [-2.179, 7.684, -3.269], [4.358, 6.152, -3.269], [-6.537, 7.684, -3.269], [0.0, 6.152, -3.269], [2.179, 7.684, -3.269], [-4.358, 4.62, -1.09], [-2.179, 9.228, -1.09], [-4.358, 10.772, -1.09], [2.179, 3.076, -1.09], [0.0, 4.62, -1.09], [-2.179, 3.076, -1.09], [-4.358, 6.152, 1.09], [-2.179, 7.684, 1.09], [4.358, 6.152, 1.09], [-6.537, 7.684, 1.09], [0.0, 6.152, 1.09], [2.179, 7.684, 1.09], [-4.358, 4.62, 3.269], [-2.179, 9.228, 3.269], [-4.358, 10.772, 3.269], [2.179, 3.076, 3.269], [0.0, 4.62, 3.269], [-2.179, 3.076, 3.269], [-4.358, 6.152, 5.448], [-2.179, 7.684, 5.448], [4.358, 6.152, 5.448], [-6.537, 7.684, 5.448], [0.0, 6.152, 5.448], [2.179, 7.684, 5.448], [-4.375, 4.613, 7.606], [0.01, 4.611, 7.596], [-2.18, 3.113, 7.597], [-4.345, 10.727, 7.602], [-6.542, 9.202, 7.671], [-2.171, 9.173, 7.684], [-4.337, 6.25, 9.694], [-0.019, 6.231, 9.691], [-8.69, 6.159, 9.725], [2.21, 7.682, 9.748], [-6.543, 7.706, 9.912], [-2.18, 7.745, 9.964], [-4.347, 4.639, 11.85], [0.165, 4.686, 11.91], [-2.143, 3.048, 11.909], [-4.492, 10.803, 11.969], [-6.585, 8.929, 12.312], [-2.163, 9.239, 12.235], [2.224, 6.553, 12.828], [-4.785, 6.786, 13.472], [-0.288, 2.87, 14.158], [-0.229, 6.012, 14.266], [-6.247, 4.836, 14.244], [-2.807, 4.376, 14.272], [-8.317, 6.222, 14.183], [2.385, 4.431, 14.649], [-3.775, 9.07, 14.613], [-0.783, 8.717, 14.766], [-6.593, 8.045, 14.892], [1.777, 7.912, 14.952], [-2.59, 6.815, 15.016], [2.526, 6.232, 16.829], [-5.767, 4.619, 16.797], [-4.948, 7.396, 16.867], [-1.031, 2.887, 16.912], [-3.008, 5.118, 16.964], [-0.246, 5.672, 17.057], [-7.744, 6.781, 16.905], [-4.206, 10.227, 17.112], [1.722, 3.428, 17.117], [0.564, 8.468, 17.226], [-2.228, 7.984, 17.31], [0.993, 6.833, 19.498], [0.172, 4.047, 19.434], [-0.616, 1.262, 19.346], [-1.001, 9.16, 19.556], [-1.789, 6.284, 19.528], [-2.586, 3.529, 19.479], [-7.307, 5.18, 19.396], [-3.805, 8.563, 19.572], [-4.552, 5.762, 19.35], [2.952, 4.643, 19.458], [-6.545, 7.943, 19.388], [-0.553, 7.477, 21.898], [-1.367, 4.683, 21.888], [-2.142, 1.898, 21.835], [-2.554, 9.712, 21.941], [-3.317, 6.896, 21.916], [-4.13, 4.144, 21.913], [-4.529, 11.933, 21.768], [-5.332, 9.138, 21.883], [-6.075, 6.328, 21.776], [1.399, 5.226, 21.848], [0.61, 2.432, 21.779]]}}, {"contact_face": "(110)", "contact_strains_percent": [-0.4, -0.5], "area_angstrom2": 107.2, "formula": "Al31Au77Ga24Sb52", "electron_barrier_eV": 0.56, "hole_barrier_eV": 0.29, "interface_energy_J_per_m2": 0.2, "k_mesh": [4, 2, 1], "largest_force_eV_per_angstrom": 0.074, "relaxation_settled": true, "thickest_mixed_layer_angstrom": 4.0, "contact_atoms": 77, "contact_atoms_over_3.6_angstrom_from_the_semiconductors": 34, "structure_from_the_learned_potential": {"lattice_angstrom": [[8.716, 0.0, 0.0], [0.0, 12.304, 0.0], [1.388, -5.318, 41.552]], "species": ["Au", "Au", "Au", "Au", "Au", "Au", "Au", "Au", "Au", "Au", "Au", "Au", "Au", "Au", "Au", "Au", "Au", "Al", "Al", "Al", "Al", "Al", "Al", "Au", "Au", "Au", "Au", "Au", "Au", "Au", "Au", "Sb", "Sb", "Sb", "Sb", "Au", "Sb", "Sb", "Sb", "Sb", "Ga", "Ga", "Ga", "Ga", "Al", "Al", "Sb", "Sb", "Al", "Al", "Sb", "Sb", "Sb", "Sb", "Sb", "Ga", "Ga", "Ga", "Sb", "Ga", "Sb", "Al", "Sb", "Al", "Sb", "Al", "Sb", "Al", "Ga", "Sb", "Ga", "Sb", "Ga", "Sb", "Ga", "Sb", "Sb", "Al", "Sb", "Al", "Sb", "Al", "Sb", "Al", "Ga", "Sb", "Ga", "Sb", "Ga", "Sb", "Ga", "Sb", "Sb", "Al", "Sb", "Al", "Sb", "Al", "Sb", "Al", "Ga", "Sb", "Ga", "Sb", "Ga", "Sb", "Ga", "Sb", "Sb", "Sb", "Al", "Al", "Sb", "Sb", "Al", "Al", "Ga", "Ga", "Sb", "Sb", "Ga", "Ga", "Sb", "Sb", "Sb", "Sb", "Sb", "Sb", "Au", "Au", "Au", "Al", "Au", "Au", "Au", "Au", "Al", "Al", "Al", "Au", "Al", "Au", "Au", "Au", "Au", "Au", "Au", "Au", "Au", "Au", "Au", "Au", "Au", "Au", "Au", "Au", "Au", "Au", "Au", "Au", "Au", "Au", "Au", "Au", "Au", "Au", "Au", "Au", "Au", "Au", "Au", "Au", "Au", "Au", "Au", "Au", "Au", "Au", "Au", "Au", "Au", "Au", "Au", "Au"], "cartesian_positions_angstrom": [[0.085, 7.604, -19.392], [5.885, 7.542, -19.336], [0.092, 11.61, -19.255], [3.029, 7.559, -19.32], [5.891, 3.422, -19.154], [3.033, 11.581, -19.157], [0.183, 3.399, -19.08], [3.01, 3.387, -18.991], [5.837, 11.76, -18.914], [7.373, 5.548, -17.838], [1.466, 5.643, -17.814], [7.343, 9.59, -17.699], [4.455, 9.542, -17.703], [7.449, 1.553, -17.592], [1.566, 9.544, -17.612], [1.68, 1.276, -17.498], [4.424, 5.404, -17.428], [3.979, 0.08, -16.876], [8.652, 11.777, -16.754], [5.906, 7.562, -16.715], [0.084, 7.548, -16.694], [6.16, 3.417, -16.596], [3.019, 7.469, -16.645], [3.826, 2.549, -16.249], [6.272, 12.118, -15.758], [2.016, 11.503, -15.34], [2.405, 4.955, -15.38], [6.496, 5.399, -15.122], [1.614, 8.391, -14.74], [7.388, 8.125, -14.635], [4.505, 8.099, -14.638], [4.403, 10.857, -14.288], [8.28, 10.725, -14.204], [0.116, 4.468, -14.074], [4.336, 3.861, -13.718], [0.064, 2.056, -12.975], [2.195, 7.622, -12.156], [2.574, 1.946, -12.163], [6.242, 1.896, -12.162], [6.54, 7.556, -12.06], [4.377, 12.264, -12.044], [8.462, 12.129, -11.979], [0.042, 6.048, -11.917], [4.35, 6.02, -11.914], [2.215, 9.183, -9.952], [6.505, 9.179, -9.907], [4.359, 10.778, -9.844], [8.714, 10.708, -9.79], [6.506, 3.1, -9.791], [2.249, 3.098, -9.771], [0.023, 4.556, -9.733], [4.371, 4.666, -9.63], [2.164, 7.744, -7.667], [6.558, 7.728, -7.646], [6.536, 1.524, -7.641], [4.362, 12.288, -7.63], [8.714, 12.299, -7.623], [8.724, 6.153, -7.623], [2.186, 1.514, -7.634], [4.358, 6.245, -7.543], [8.716, 10.772, -5.448], [6.537, 9.228, -5.448], [8.716, 4.62, -5.448], [6.537, 3.076, -5.448], [4.358, 10.772, -5.448], [2.179, 9.228, -5.448], [4.358, 4.62, -5.448], [2.179, 3.076, -5.448], [8.716, 0.0, -3.269], [6.537, 7.684, -3.269], [8.716, 6.152, -3.269], [6.537, 1.532, -3.269], [4.358, 0.0, -3.269], [2.179, 7.684, -3.269], [4.358, 6.152, -3.269], [2.179, 1.532, -3.269], [8.716, 10.772, -1.09], [6.537, 9.228, -1.09], [8.716, 4.62, -1.09], [6.537, 3.076, -1.09], [4.358, 10.772, -1.09], [2.179, 9.228, -1.09], [4.358, 4.62, -1.09], [2.179, 3.076, -1.09], [8.716, 0.0, 1.09], [6.537, 7.684, 1.09], [8.716, 6.152, 1.09], [6.537, 1.532, 1.09], [4.358, 0.0, 1.09], [2.179, 7.684, 1.09], [4.358, 6.152, 1.09], [2.179, 1.532, 1.09], [8.716, 10.772, 3.269], [6.537, 9.228, 3.269], [8.716, 4.62, 3.269], [6.537, 3.076, 3.269], [4.358, 10.772, 3.269], [2.179, 9.228, 3.269], [4.358, 4.62, 3.269], [2.179, 3.076, 3.269], [8.716, 0.0, 5.448], [6.537, 7.684, 5.448], [8.716, 6.152, 5.448], [6.537, 1.532, 5.448], [4.358, 0.0, 5.448], [2.179, 7.684, 5.448], [4.358, 6.152, 5.448], [2.179, 1.532, 5.448], [4.367, 4.467, 7.486], [8.706, 4.537, 7.562], [2.167, 9.294, 7.604], [6.532, 9.294, 7.61], [8.711, 10.825, 7.648], [4.351, 10.825, 7.662], [6.564, 2.96, 7.7], [2.156, 2.975, 7.703], [4.359, 6.232, 9.386], [8.678, 6.189, 9.594], [2.161, 7.665, 9.725], [6.514, 7.74, 9.79], [4.374, 0.05, 9.877], [0.029, 12.234, 9.945], [6.588, 1.545, 10.006], [2.167, 1.569, 10.015], [4.407, 4.772, 11.591], [0.029, 10.297, 11.88], [0.022, 4.837, 11.904], [4.32, 10.66, 11.992], [6.489, 3.114, 12.235], [2.334, 8.472, 12.243], [2.279, 3.146, 12.245], [6.191, 8.487, 12.414], [4.405, 6.654, 13.421], [6.67, 10.945, 13.5], [2.038, 11.05, 13.547], [7.494, 6.523, 13.6], [4.381, 2.709, 13.64], [1.496, 6.558, 13.768], [6.701, 1.218, 13.964], [0.011, 2.854, 13.965], [2.05, 1.251, 14.0], [4.386, 0.171, 14.174], [2.708, 4.43, 14.778], [6.016, 4.312, 14.857], [0.138, 8.567, 14.938], [-0.017, 12.302, 14.93], [5.912, 8.468, 14.961], [2.982, 8.519, 14.968], [4.368, 2.157, 16.197], [4.437, 10.519, 16.337], [4.406, 6.304, 16.36], [1.418, 6.311, 16.357], [1.49, 2.188, 16.331], [7.275, 2.152, 16.346], [1.565, 10.473, 16.443], [7.276, 10.422, 16.456], [7.303, 6.303, 16.458], [5.833, 8.384, 17.918], [5.826, 4.224, 17.787], [5.835, 0.158, 17.855], [2.969, 8.379, 17.898], [2.935, 4.254, 17.759], [2.981, 0.162, 17.834], [0.047, 8.354, 17.935], [0.022, 4.261, 17.806], [0.039, 0.123, 17.895], [4.393, 6.334, 19.355], [4.39, 2.204, 19.286], [4.406, 10.399, 19.438], [1.495, 6.338, 19.348], [1.497, 2.22, 19.258], [1.512, 10.375, 19.412], [7.286, 6.345, 19.419], [7.288, 2.203, 19.298], [7.292, 10.383, 19.428], [2.946, 4.292, 20.758], [2.948, 0.129, 20.83], [2.972, 8.362, 20.95], [0.007, 4.312, 20.781], [0.048, 0.141, 20.794], [0.028, 8.354, 20.948], [5.852, 4.296, 20.758], [5.83, 0.112, 20.901], [5.85, 8.363, 20.981]]}, "structure_relaxed_in_r2scan": {"lattice_angstrom": [[8.716, 0.0, 0.0], [0.0, 12.304, 0.0], [1.392, -5.267, 41.476]], "species": ["Au", "Au", "Au", "Au", "Au", "Au", "Au", "Au", "Au", "Au", "Au", "Au", "Au", "Au", "Au", "Au", "Au", "Al", "Al", "Al", "Al", "Al", "Al", "Au", "Au", "Au", "Au", "Au", "Au", "Au", "Au", "Sb", "Sb", "Sb", "Sb", "Au", "Sb", "Sb", "Sb", "Sb", "Ga", "Ga", "Ga", "Ga", "Al", "Al", "Sb", "Sb", "Al", "Al", "Sb", "Sb", "Sb", "Sb", "Sb", "Ga", "Ga", "Ga", "Sb", "Ga", "Sb", "Al", "Sb", "Al", "Sb", "Al", "Sb", "Al", "Ga", "Sb", "Ga", "Sb", "Ga", "Sb", "Ga", "Sb", "Sb", "Al", "Sb", "Al", "Sb", "Al", "Sb", "Al", "Ga", "Sb", "Ga", "Sb", "Ga", "Sb", "Ga", "Sb", "Sb", "Al", "Sb", "Al", "Sb", "Al", "Sb", "Al", "Ga", "Sb", "Ga", "Sb", "Ga", "Sb", "Ga", "Sb", "Sb", "Sb", "Al", "Al", "Sb", "Sb", "Al", "Al", "Ga", "Ga", "Sb", "Sb", "Ga", "Ga", "Sb", "Sb", "Sb", "Sb", "Sb", "Sb", "Au", "Au", "Au", "Al", "Au", "Au", "Au", "Au", "Al", "Al", "Al", "Au", "Al", "Au", "Au", "Au", "Au", "Au", "Au", "Au", "Au", "Au", "Au", "Au", "Au", "Au", "Au", "Au", "Au", "Au", "Au", "Au", "Au", "Au", "Au", "Au", "Au", "Au", "Au", "Au", "Au", "Au", "Au", "Au", "Au", "Au", "Au", "Au", "Au", "Au", "Au", "Au", "Au", "Au", "Au", "Au"], "cartesian_positions_angstrom": [[0.086, 7.59, -19.418], [5.861, 7.532, -19.34], [0.076, 11.547, -19.295], [3.022, 7.546, -19.325], [5.89, 3.391, -19.164], [3.006, 11.548, -19.129], [0.169, 3.378, -19.077], [3.022, 3.376, -18.979], [5.799, 11.76, -18.878], [7.359, 5.524, -17.904], [1.466, 5.606, -17.845], [7.324, 9.556, -17.736], [4.425, 9.526, -17.687], [7.438, 1.508, -17.612], [1.532, 9.522, -17.608], [1.638, 1.288, -17.525], [4.441, 5.408, -17.375], [4.058, 0.129, -16.878], [8.692, 11.736, -16.782], [5.898, 7.521, -16.705], [0.076, 7.518, -16.697], [6.07, 3.298, -16.598], [2.994, 7.447, -16.638], [3.718, 2.553, -16.222], [6.331, 11.909, -15.81], [2.07, 11.547, -15.409], [2.407, 5.003, -15.384], [6.589, 5.306, -15.216], [1.589, 8.39, -14.734], [7.364, 8.057, -14.647], [4.494, 8.24, -14.686], [4.382, 10.939, -14.268], [8.383, 10.676, -14.224], [0.154, 4.503, -14.03], [4.362, 3.865, -13.715], [0.071, 2.092, -12.913], [2.191, 7.629, -12.161], [2.594, 1.969, -12.164], [6.242, 1.961, -12.186], [6.502, 7.563, -12.07], [4.413, 12.308, -12.022], [8.545, 12.122, -12.021], [0.026, 6.091, -11.91], [4.329, 6.01, -11.929], [2.218, 9.2, -9.961], [6.501, 9.18, -9.912], [4.364, 10.797, -9.839], [8.707, 10.722, -9.814], [6.509, 3.126, -9.777], [2.236, 3.112, -9.76], [0.018, 4.598, -9.725], [4.361, 4.681, -9.631], [2.167, 7.741, -7.675], [6.554, 7.722, -7.649], [6.536, 1.516, -7.641], [4.362, 12.291, -7.625], [8.713, 12.289, -7.63], [8.726, 6.171, -7.607], [2.181, 1.503, -7.634], [4.356, 6.249, -7.541], [8.716, 10.772, -5.448], [6.537, 9.228, -5.448], [8.716, 4.62, -5.448], [6.537, 3.076, -5.448], [4.358, 10.772, -5.448], [2.179, 9.228, -5.448], [4.358, 4.62, -5.448], [2.179, 3.076, -5.448], [8.716, 0.0, -3.269], [6.537, 7.684, -3.269], [8.716, 6.152, -3.269], [6.537, 1.532, -3.269], [4.358, 0.0, -3.269], [2.179, 7.684, -3.269], [4.358, 6.152, -3.269], [2.179, 1.532, -3.269], [8.716, 10.772, -1.09], [6.537, 9.228, -1.09], [8.716, 4.62, -1.09], [6.537, 3.076, -1.09], [4.358, 10.772, -1.09], [2.179, 9.228, -1.09], [4.358, 4.62, -1.09], [2.179, 3.076, -1.09], [8.716, 0.0, 1.09], [6.537, 7.684, 1.09], [8.716, 6.152, 1.09], [6.537, 1.532, 1.09], [4.358, 0.0, 1.09], [2.179, 7.684, 1.09], [4.358, 6.152, 1.09], [2.179, 1.532, 1.09], [8.716, 10.772, 3.269], [6.537, 9.228, 3.269], [8.716, 4.62, 3.269], [6.537, 3.076, 3.269], [4.358, 10.772, 3.269], [2.179, 9.228, 3.269], [4.358, 4.62, 3.269], [2.179, 3.076, 3.269], [8.716, 0.0, 5.448], [6.537, 7.684, 5.448], [8.716, 6.152, 5.448], [6.537, 1.532, 5.448], [4.358, 0.0, 5.448], [2.179, 7.684, 5.448], [4.358, 6.152, 5.448], [2.179, 1.532, 5.448], [4.374, 4.482, 7.509], [8.708, 4.544, 7.581], [2.174, 9.281, 7.622], [6.538, 9.296, 7.62], [8.722, 10.827, 7.648], [4.353, 10.834, 7.663], [6.565, 2.96, 7.714], [2.162, 2.981, 7.716], [4.367, 6.231, 9.423], [8.681, 6.182, 9.622], [2.166, 7.647, 9.742], [6.522, 7.742, 9.81], [4.386, 0.043, 9.892], [0.028, 12.216, 9.958], [6.604, 1.518, 10.015], [2.166, 1.537, 10.024], [4.418, 4.783, 11.651], [0.031, 10.295, 11.909], [0.027, 4.84, 11.953], [4.312, 10.622, 11.978], [6.505, 3.11, 12.242], [2.354, 8.487, 12.254], [2.298, 3.128, 12.239], [6.204, 8.544, 12.411], [4.46, 6.704, 13.422], [6.653, 10.99, 13.452], [2.063, 11.06, 13.515], [7.469, 6.579, 13.591], [4.393, 2.733, 13.671], [1.488, 6.594, 13.738], [6.709, 1.21, 13.951], [0.023, 2.866, 13.975], [2.064, 1.24, 13.994], [4.39, 0.178, 14.174], [2.629, 4.42, 14.756], [6.1, 4.311, 14.858], [0.134, 8.545, 15.015], [-0.006, 12.291, 14.899], [5.926, 8.489, 15.0], [2.979, 8.506, 14.998], [4.362, 2.155, 16.229], [4.431, 10.525, 16.324], [4.403, 6.265, 16.328], [1.419, 6.298, 16.358], [1.489, 2.174, 16.325], [7.278, 2.125, 16.343], [1.556, 10.475, 16.457], [7.294, 10.432, 16.476], [7.316, 6.309, 16.486], [5.814, 8.383, 17.893], [5.83, 4.224, 17.747], [5.837, 0.162, 17.814], [2.975, 8.38, 17.887], [2.944, 4.244, 17.733], [2.977, 0.167, 17.8], [0.048, 8.365, 17.943], [0.021, 4.239, 17.771], [0.038, 0.13, 17.867], [4.394, 6.349, 19.314], [4.405, 2.212, 19.253], [4.409, 10.417, 19.399], [1.49, 6.331, 19.276], [1.494, 2.226, 19.218], [1.513, 10.382, 19.382], [7.273, 6.384, 19.406], [7.282, 2.203, 19.269], [7.272, 10.388, 19.403], [2.956, 4.311, 20.679], [2.944, 0.152, 20.754], [2.97, 8.378, 20.89], [-0.015, 4.328, 20.692], [0.053, 0.157, 20.707], [0.031, 8.36, 20.883], [5.852, 4.335, 20.682], [5.826, 0.145, 20.852], [5.824, 8.387, 20.945]]}}], "notes_on_the_results": {"notes": ["in cell 1 none of the contact's atoms is clear of the semiconductor's, so the Fermi level is the reacted layer's, which needn't be a metal", "in all of its cells the two crystals have mixed, so the interface isn't abrupt: the barrier there is that of the mixed layer found, and not of the contact's own crystal and face, and the interface energy includes the heat of that reaction, as far as this thin cell and short search let it go", "the search could add or remove atoms at the chemical potentials given, as if from a reservoir, and the interface energy includes what that gained; had the two crystals been their only source, with pure elements left over or the alloy's proportions shifted, the same cells would give 0.23 J/m², or less if those elements reacted in turn", "in cell 1 the thin contact has sheared, changed its structure or lost its order, as most atoms in its middle have left its crystal's sites, and the interface energy includes what that gained"]}, "run_times": ["structure search with the learned potential PET-MAD, 8 runs (88 to 191 atoms): 350 to 1,067 s each on 16 vCPUs (AMD EPYC, Intel Xeon).", "r²SCAN relaxation in our DFT code, 3 runs (88 to 147 atoms): 161 to 392 s each on 16 vCPUs (AMD EPYC, Intel Xeon).", "r²SCAN single point in our DFT code (88 atoms): 406 s on 16 vCPUs (Intel Xeon).", "r²SCAN single point in our DFT code (93 atoms): 106 s on 16 vCPUs (AMD EPYC).", "r²SCAN single point in our DFT code, 2 runs (147 to 184 atoms): 185 to 393 s each on 60 vCPUs (AMD EPYC, Intel Xeon).", "r²SCAN relaxation in our DFT code (184 atoms): 208 s on 60 vCPUs (AMD EPYC)."]}